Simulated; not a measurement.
{"formula": "ZrTi2Ni2Pd2As4", "space_group": "Pm", "property": "relaxed structure and formation energy", "method": {"name": "r²SCAN", "program": "dft", "known_error": "On compounds other than oxides and halides in our tests, it missed measured formation enthalpies by 0.06 eV per atom and volumes by 1.6% on average. Its competing phases and elements may have used any of our builds. Put on one zero, their energies agreed within 0.13 meV per atom in nine of ten, but about one magnetic run in fifty ended in another state."}, "notes": ["A learned potential took the relaxation's first steps, and DFT finished it. No distortion of lower symmetry was looked for, except any that an order of spins or orbitals brings, so the crystal may be unstable against one.", "The hull is built from a list of measured and predicted phases of these elements, in the same method. Most of those were relaxed by a learned potential and then loosely by DFT, which in a few left the potential's cell as it was.", "In our tests the cohesive energies of 22 transition metals missed by 0.4 eV per atom on average, and a compound carries its elements' errors in proportion.", "The states at the Fermi level are averaged over about 0.1 eV.", "A label such as Ti1 counts that element's sites, in the structure's order.", "The formation energy is relative to ω-Zr (lower in r²SCAN than its usual form), ω-Ti (lower in r²SCAN than its usual form), ferromagnetic fcc Ni, fcc Pd (ferromagnetic in r²SCAN, unlike the real metal; the moments lower that metal by about 10 meV per Pd atom) and black As (not its usual form).", "Our list of phases has no other structure of this formula, so none was compared."], "values": {"formation_energy_eV_per_atom": -0.797, "energy_above_hull_meV_per_atom": 20, "cohesive_energy_eV_per_atom": 4.8, "band_gap_eV": 0.0, "states_at_fermi_level_per_eV_per_atom": 0.17, "unenhanced_sommerfeld_coefficient_mJ_per_K2_per_mol_of_atoms": 0.39, "density_g_per_cm3": 7.69, "volume_Å3_per_atom": 16.03, "magnetic_order": "none", "dimensions_of_bonding": 3, "is_polar": true, "nearest_neighbours_Å": {"Ni–As": 2.32, "Pd–As": 2.47, "Ti–As": 2.57, "Zr–As": 2.7}, "neighbours": {"Zr": "5 As (1 at 2.70, 2 at 2.73 and 2 at 2.85 Å), 3 Pd (1 at 2.88 and 2 at 2.89 Å), 3 Ni (2 at 2.94 and 1 at 3.04 Å) and 2 Ti at 3.35 Å", "Ti1": "5 As (1 at 2.65, 2 at 2.68 and 2 at 2.70 Å), 3 Pd (1 at 2.89 and 2 at 2.95 Å), 3 Ni (2 at 2.95 and 1 at 3.02 Å), 2 Ti at 3.23 and 3.35 Å and 2 Zr at 3.35 Å", "Ti2": "5 As (3 at 2.57 and 2 at 2.72 Å), 3 Ni (1 at 2.84 and 2 at 2.86 Å), 3 Pd (2 at 2.89 and 1 at 3.12 Å) and 2 Ti at 3.23 and 3.35 Å [1 more As at 3.51 Å]", "Ni1": "4 As (2 at 2.32, 1 at 2.36 and 1 at 2.40 Å), 2 Ni at 2.73 Å, 4 Ti (2 at 2.86 and 2 at 2.95 Å) and 1 Zr at 3.04 Å [NiAs₄ tetrahedron, angles 96 to 116°]", "Ni2": "4 As (2 at 2.36, 1 at 2.37 and 1 at 2.38 Å), 2 Ni at 2.73 Å, 2 Ti at 2.84 and 3.02 Å and 2 Zr at 2.94 Å", "Pd1": "4 As (1 at 2.47, 2 at 2.55 and 1 at 2.68 Å), 2 Pd at 2.78 Å, 1 Zr at 2.88 Å and 4 Ti (2 at 2.89 and 2 at 2.95 Å)", "Pd2": "4 As (3 at 2.54 and 1 at 2.83 Å), 2 Pd at 2.78 Å, 2 Ti at 2.89 and 3.12 Å and 2 Zr at 2.89 Å", "As1": "1 Ni at 2.36 Å, 3 Pd (2 at 2.54 and 1 at 2.68 Å) and 4 Ti (2 at 2.57 and 2 at 2.68 Å)", "As2": "3 Ni (2 at 2.36 and 1 at 2.40 Å), 1 Pd at 2.47 Å, 4 Ti (2 at 2.70 and 2 at 2.72 Å) and 1 Zr at 2.70 Å", "As3": "3 Ni (2 at 2.32 and 1 at 2.38 Å), 1 Pd at 2.54 Å, 1 Ti at 2.65 Å and 2 Zr at 2.73 Å", "As4": "1 Ni at 2.37 Å, 3 Pd (2 at 2.55 and 1 at 2.83 Å), 1 Ti at 2.57 Å and 2 Zr at 2.85 Å"}, "shortest_distances_of_other_pairs_Å": {"Zr–Zr": 3.77}, "lowest_mixture_of_other_formulas": [{"formula": "Ti3Ni4As4", "space_group": "Pm", "share_of_atoms": 0.333, "formation_energy_eV_per_atom": -0.76, "structure_is_from": "OQMD"}, {"formula": "Zr3Pd4As4", "space_group": "Pm", "share_of_atoms": 0.333, "formation_energy_eV_per_atom": -0.934, "structure_is_from": "OQMD"}, {"formula": "Ti3Ni2Pd2As4", "space_group": "Pm", "share_of_atoms": 0.333, "formation_energy_eV_per_atom": -0.757, "structure_is_from": "OQMD"}], "energy_above_that_mixture_meV_per_atom": 20}, "structure": {"cell": {"a": 6.293, "b": 3.77, "c": 7.437, "beta": 91.33}, "sites": [["Zr", "1a", 0, 0, 0], ["Ti", "1b", 0.0718, 0.5, 0.3682], ["Ti", "1b", 0.5661, 0.5, 0.4972], ["Ni", "1a", 0.3966, 0, 0.2421], ["Ni", "1b", 0.6783, 0.5, 0.129], ["Pd", "1a", 0.8833, 0, 0.6239], ["Pd", "1b", 0.1764, 0.5, 0.7487], ["As", "1a", 0.2962, 0, 0.5452], ["As", "1a", 0.7724, 0, 0.3036], ["As", "1b", 0.3042, 0.5, 0.0748], ["As", "1b", 0.7348, 0.5, 0.8153]], "relaxed_in": "r²SCAN", "before_relaxation": {"source": "a calculated one from the Open Quantum Materials Database", "space_group": "Pm", "cell": {"a": 6.282, "b": 3.8, "c": 7.495, "beta": 91.14}, "sites": [["Zr", "1a", 0, 0, 0], ["Ti", "1b", 0.073, 0.5, 0.3684], ["Ti", "1b", 0.5664, 0.5, 0.4948], ["Ni", "1a", 0.3951, 0, 0.242], ["Ni", "1b", 0.68, 0.5, 0.1286], ["Pd", "1a", 0.884, 0, 0.6262], ["Pd", "1b", 0.1826, 0.5, 0.7491], ["As", "1a", 0.2972, 0, 0.5465], ["As", "1a", 0.7748, 0, 0.3056], ["As", "1b", 0.3042, 0.5, 0.0747], ["As", "1b", 0.73, 0.5, 0.8136]]}}, "notes_on_the_results": {"notes": ["Through its 5 As, Zr shares edges with 2 Zr, 2 Ti, 3 Ni and 3 Pd, and corners with 4 Ti, 5 Ni and 3 Pd. Through its 5 As, Ti1 shares edges with 2 Zr, 4 Ti, 3 Ni and 3 Pd, and corners with 4 Ti (Ti–As–Ti 137 to 142°), 5 Ni and 3 Pd. Through its 5 As, Ti2 shares edges with 4 Ti, 3 Ni and 3 Pd, and corners with 4 Zr, 4 Ti (Ti–As–Ti 137 to 142°), 3 Ni and 5 Pd. Through its 4 As, Ni1 shares edges with 1 Zr, 4 Ti and 2 Ni, and corners with 3 Zr, 2 Ti, 2 Ni (Ni–As–Ni 108°) and 6 Pd. Through its 4 As, Ni2 shares edges with 2 Zr, 2 Ti and 2 Ni, and corners with 2 Zr, 6 Ti, 2 Ni (Ni–As–Ni 106°) and 6 Pd. Through its 4 As, Pd1 shares edges with 1 Zr, 4 Ti and 2 Pd, and corners with 3 Zr, 2 Ti, 6 Ni and 2 Pd (Pd–As–Pd 95°). Through its 4 As, Pd2 shares edges with 2 Zr, 2 Ti and 2 Pd, and corners with 6 Ti, 6 Ni and 2 Pd (Pd–As–Pd 96°).", "No lower state came from starting with parallel or opposed spins.", "It has no gap, as the valence and conduction bands overlap, by at least 0.34 eV."]}, "run_times": {"relaxation_and_ground_state": ["The learned potential PET-OMat, first guess at the structure, which DFT may not use (11 atoms): 10 s on 4 vCPUs (Intel Xeon).", "r²SCAN single point, 4 runs (11 atoms): from 16 s (192 k-points, light settings) to 29 s (54 k-points, spin-polarised) on 4 vCPUs (AMD EPYC), summing to 91 s.", "r²SCAN single point, 9 runs: from 13 s (11 atoms, 192 k-points, spin-polarised, light settings) to 39 s (22 atoms, 96 k-points, spin-polarised, light settings) on 16 vCPUs (AMD EPYC), summing to 3.5 min.", "r²SCAN relaxation (11 atoms, 210 k-points, 6 steps): 21 s on 16 vCPUs (AMD EPYC).", "r²SCAN single point with band energies, 2 runs (11 atoms, 240 k-points): 26 s (bands at 371 k-points) and 58 s (bands at 1,165 k-points) on 16 vCPUs (AMD EPYC).", "r²SCAN single point with band energies (11 atoms, 240 k-points, bands at 20 k-points): 40 s on 4 vCPUs (AMD EPYC).", "Together these used 93 vCPU-minutes."]}}